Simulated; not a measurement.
{"formula": "Y2CoIn", "space_group": "P4/mmm", "property": "orbital make-up of the electronic states", "method": {"name": "r²SCAN, with Löwdin's projections of the states", "program": "our DFT code", "known_error": "In our tests on 61 crystals, our DFT code and VASP agreed within 0.05 eV on a centre and 1 point on a share nine times in ten, but another choice of orbitals often changes a share by 10 to 60% of itself, and typically moves a centre by 0.1 eV, or by 0.3 for an early metal's d and 0.7 for a metal's p."}, "notes": ["Our DFT code projects the states on free atoms' orbitals, made orthogonal by Löwdin's method, and our own script averages over energy, so counts and shares are approximate.", "A shell's centre is the mean energy of the middle 80% of its filled states, over all its element's atoms, and its marks are the means around their 10% and 90% points. Its count includes its share of the bonds, so a formally empty shell has one too.", "Energies are from the Fermi level, and states are counted down to −12 eV, or −17 for Y 4d, In 5s and In 5p. A shell may have gaps between its marks, so its centre is a mean and needn't be a level. Weight in a distant band can pull a mark far out, and the centre too.", "Densities of states are of both spins, and are converged to about 5%, except beside narrow peaks and in dips. Those at the Fermi level are averaged over about 0.1 eV, so beside a steep edge they take in its tail.", "The rest of the states lies in shells that aren't named, such as most elements' outer s, or in no orbital, as between the atoms. Most metals' empty p shells aren't projected on, so their neighbours' counts and shares take in part of that weight.", "The d shell of Y is wide enough to take in part of the neighbours' states, so its weight in the filled states and at the Fermi level can be too high.", "These states are calculated without spin–orbit coupling, which would split In 5p.", "The remaining notes are on the crystal's structure and ground state.", "r²SCAN puts the magnetic metals Cr, Fe and Co too low in energy beside many of their compounds, so one that has been made can seem unstable, most of all where that element is among its competing phases.", "r²SCAN can give a metal moments that are too large, or that the real one lacks, and can choose the wrong order."], "structure": {"cell": {"a": 3.518, "c": 7.503}, "sites": [["Y", "2g", 0, 0, 0.2182], ["Co", "1c", 0.5, 0.5, 0], ["In", "1d", 0.5, 0.5, 0.5]], "relaxed_in": "r²SCAN", "starting_structure": "a calculated one from the Alexandria database"}, "values": {"filled_shells": {"Y 4d": {"electrons_per_atom": 2.2, "centre_eV": -1.81, "lower_mark_eV": -4.3, "upper_mark_eV": -0.5}, "Co 3d": {"electrons_per_atom": 7.7, "centre_eV": -2.06, "lower_mark_eV": -3.2, "upper_mark_eV": -1.1}, "In 5s": {"electrons_per_atom": 1.2, "centre_eV": -5.74, "lower_mark_eV": -7.4, "upper_mark_eV": -3.1}, "In 5p": {"electrons_per_atom": 2.3, "centre_eV": -2.01, "lower_mark_eV": -5.1, "upper_mark_eV": -0.5}}, "states_at_the_fermi_level_per_eV_per_atom": 0.45, "mean_states_per_eV_per_atom_in_ranges_from_the_fermi_level": {"−1.5 to 0 eV": 1.02, "−0.3 to 0 eV": 0.42, "0 to 0.3 eV": 0.44, "0 to 1.5 eV": 0.6}, "shares_at_the_fermi_level_percent": {"Y 4d": 54, "In 5p": 19, "Co 3d": 14, "In 5s": 1, "the rest": 12}, "states_at_the_fermi_level_per_eV_per_atom_of_its_element": {"Y 4d": 0.49, "Co 3d": 0.26, "In 5s": 0.023, "In 5p": 0.34}}, "ground_state": {"method": "r²SCAN", "program": "our DFT code", "energy_above_hull_meV_per_atom": 25, "magnetic_order": "ferromagnetic"}, "notes_on_the_results": {"notes": ["Within 1.5 eV of the Fermi level the density of states, per eV and atom and averaged over about 0.1 eV, is highest (2.16) at −1.25 eV. It stays above half of that from −1.53 to −0.93 eV, which reaches beyond those 1.5 eV. Within 1.5 eV of the Fermi level it is lowest (0.36) at −0.25 eV."]}, "run_times": {"this_property": ["Our DFT code, r²SCAN single point with density of states (4 atoms, 500 k-points, 3,249-point k-mesh for the density of states, spin-polarised): 18 s on 16 vCPUs (AMD EPYC)."]}}